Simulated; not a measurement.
{"material": "amorphous Zr₂Al₂O₇", "defect": "Sn in place of Al", "method": "These results are calculated by density functional theory, in the hybrid HSE06 unless a key names another functional. The film is modelled by 6 periodic cells, with no surface, which were chosen from 8 for a low energy and a wide gap. First the learned potential PET-MAD-S 1.6 quenched them from the melt at about 60 K/ps, with springs to keep hot anions from pairing. r²SCAN then aged each by keeping whichever of over 100 local disturbances lowered it, and r²SCAN+rVV10 relaxed it to zero stress. Plain r²SCAN then relaxed its atoms once more. Each site is a random Al atom of a cell. The film only relaxes about the defect, and isn't melted or annealed with it, so an impurity that was there during growth may be bonded otherwise. Our plane-wave PAW DFT code relaxed each charge at fixed volume and spin, first in r²SCAN (500 eV) from distorted starts and from the neighbouring charges' structures, and then in HSE06 (450 eV) from the best of those, at Γ. Spin–orbit coupling and zero-point motion are left out. Charged cells have Kumagai and Oba's correction, and vertical levels that of Gake et al., both in our own code, with the film's dielectric constants from perturbation theory in r²SCAN, at Γ in one to three of its cells.", "known_error": "In our tests, mostly on vacancies, H and main-group guests in oxides and nitrides, a site's thermodynamic level in HSE06 moved by 0.05 eV in VASP at the same structures (root mean square), by 0.2 in a cell four times as large, and by 0.2 with 60% more starts, which moved a mean of six sites by 0.1. Most hardly moved, and a few by 1 eV or more. Those starts moved HSE06's vertical levels by 0.4 eV, and formation energies in both HSE06 and r²SCAN by 0.2, apart from two sites in Si₃N₄. Where we compared them, HSE06's gaps of such cells lay from about 1.5 eV under measured ones (SiO₂ and AlN) to about 1 over (Nb₂O₅), so whether a level near an edge is in a real film's gap isn't settled.", "check_against_measurements": "In HSE06, eleven vertical levels in amorphous oxides were 0.9 eV from measured absorption, photoemission and detrapping energies (root mean square), which misses our bar of 0.6, though an absorption also has the attraction that these leave out. The error in a change was 1.2 eV, against 2.1 for predicting none. HSE06's thermodynamic levels in two silicate glasses failed against redox potentials in melts: under 80% of pairs were in order, and changes were worse than predicting none. A melt compensates each charge and these cells don't, and the errors follow the defect's charge, by about 1 eV for each unit.", "definitions": "A level is the Fermi level at which two relaxed charges are equal in energy, whatever barrier lies between them. A vertical level keeps the atoms of its first charge, and has no attraction between electron and hole. Each method's edges are its own highest filled and lowest empty levels of the same cell with nothing added. They can be tail states, and they and the film's own traps can lie on the miscoordinated atoms that a fast quench leaves. U is the level at which a charge gains an electron less that at which it loses one. It is given only at sites where every carrier is on or beside the defect, and the spin on the Sn changes in both steps with no bond between anions made or broken, so its mean needn't be the difference of the mean levels. A carrier counts as spread if under about half of it lies in a sphere of 15 atoms' volume. So small a cell can't hold a shallow, hydrogen-like state. A state with no unpaired electron is spin-restricted. Each method has its own state of each charge, which is the lowest that it found, except that one with a spread carrier has to be 0.7 eV lower to count, and one with a carrier trapped elsewhere 0.5 eV. Charges that weren't tried can be lower, as the film itself can trap further carriers. A bond is any contact within 0.45 Å of the covalent radii's sum that no third atom bridges at over 80°. Formation energies have the Fermi level at the method's own valence edge, and exchange atoms with grey Sn and fcc Al. They leave out what the glass itself gained, where undoing the defect shows a gain. If the Sn held all the change, its formal valence would be the charge plus 3. An atom's spin or share is that in its Voronoi cell.", "charges_tried": ["+1", "0", "−1"], "site": "2 of 6", "place_angstrom": [1.7, 11.08, 6.83], "bonds_of_the_Al_that_was_there_in_r2scan": "O at 1.76, O at 1.77, O at 1.78, O at 1.79 Å", "the_host_cells_atoms_by_number_of_bonds_in_r2scan": {"Al": {"4": 7, "5": 10, "6": 3}, "O": {"2": 1, "3": 44, "4": 24, "5": 1}, "Zr": {"5": 1, "6": 4, "7": 10, "8": 5}}, "structure_before_relaxing_made_from_the_r2scan_host": {"lattice_angstrom": [[10.906, -0.056, -0.169], [-0.057, 10.584, 0.031], [-0.17, 0.031, 10.558]], "positions_angstrom": {"Al1": [3.55, 3.93, 9.39], "Al2": [6.1, 5.06, 1.66], "Al3": [6.37, 8.73, 8.16], "Al4": [2.34, 6.41, 5.36], "Al5": [7.37, 2.56, -0.12], "Al6": [3.26, 8.27, 7.89], "Al7": [9.19, 10.02, 7.3], "Al8": [7.34, 7.09, 10.39], "Al9": [6.21, 3.18, 7.43], "Al10": [3.85, 9.82, 2.45], "Al11": [1.69, 1.82, 9.35], "Al12": [5.55, 7.2, 3.31], "Al13": [10.15, 10.46, 10.35], "Al14": [8.52, 5.2, 7.94], "Al15": [10.39, 1.71, 5.35], "Al16": [9.75, 10.48, 2.83], "Al17": [2.32, 9.44, 0.17], "Al18": [3.51, 9.02, 5.2], "Al19": [0.51, 7.87, 9.12], "O20": [8.63, 7.05, 11.61], "O21": [9.28, 9.27, 5.56], "O22": [7.06, 4.76, 7.01], "O23": [3.32, 0.02, 4.25], "O24": [10.43, 8.75, 7.73], "O25": [4.67, 5.93, 2.3], "O26": [8.99, 6.41, 6.73], "O27": [6.18, 1.02, -0.25], "O28": [7.41, 1.8, 1.68], "O29": [6.36, 7.21, 7.3], "O30": [5.49, 0.22, 2.3], "O31": [6.04, 6.27, 0.26], "O32": [1.94, 3.55, 8.69], "O33": [9.99, 4.17, 8.03], "O34": [9.24, 3.93, 2.27], "O35": [2.39, 9.46, 6.8], "O36": [4.09, 9.04, 0.71], "O37": [6.7, 1.2, 4.71], "O38": [6.93, 7.88, 4.49], "O39": [4.21, 8.38, 3.57], "O40": [0.64, 4.02, 0.69], "O41": [9.15, 10.62, 1.08], "O42": [0.5, 9.16, -0.08], "O43": [4.7, 9.33, 8.39], "O44": [0.96, 0.86, 5.25], "O45": [6.14, 3.69, 0.49], "O46": [4.06, 6.75, 8.67], "O47": [0.84, 3.34, 3.15], "O48": [7.54, 2.78, 8.6], "O49": [1.65, 8.02, 4.74], "O50": [10.92, 3.38, 5.59], "O51": [9.26, 1.2, 6.61], "O52": [9.32, 6.59, 4.29], "O53": [0.67, 1.4, 7.9], "O54": [0.88, 6.72, 7.64], "O55": [3.35, 5.02, 0.09], "O56": [2.49, 0.24, 9.57], "O57": [-0.05, 6.53, 10.08], "O58": [3.41, 3.38, 2.35], "O59": [6.54, 8.3, 1.95], "O60": [11.32, 0.77, 2.28], "O61": [11.07, 1.51, 10.19], "O62": [7.11, 5.95, 2.95], "O63": [2.27, 8.2, 9.41], "O64": [4.89, 4.11, 8.3], "O65": [5.38, 5.88, 4.95], "O66": [2.07, 9.42, 2.02], "O67": [2.35, 6.92, 1.37], "O68": [2.64, 5.55, 3.83], "O69": [3.66, 2.33, 10.12], "O70": [8.97, 2.99, 10.47], "O71": [9.2, 0.17, 8.93], "O72": [9.46, 1.5, 3.8], "O73": [3.62, 7.45, 6.23], "O74": [7.02, 8.71, 9.83], "O75": [3.27, 2.56, 4.76], "O76": [5.43, 3.31, 5.74], "O77": [3.28, 1.29, 7.22], "O78": [8.42, 4.11, 4.71], "O79": [0.2, 5.95, 2.46], "O80": [8.19, 5.76, 9.53], "O81": [10.3, 8.76, 2.85], "O82": [5.84, 3.52, 2.98], "O83": [8.05, 9.89, 3.18], "O84": [5.15, 9.82, 5.7], "O85": [5.7, 1.45, 7.48], "O86": [7.44, 9.72, 7.21], "O87": [2.92, 5.02, 6.4], "O88": [0.59, 5.84, 5.43], "O89": [3.26, 0.96, 1.84], "Zr90": [4.24, 4.26, 4.19], "Zr91": [4.08, 6.97, 0.2], "Zr92": [8.42, 7.77, 2.87], "Zr93": [4.92, 5.83, 7.11], "Zr94": [7.63, 2.58, 3.56], "Zr95": [2.12, 1.52, 3.42], "Zr96": [1.18, 7.86, 2.78], "Zr97": [10.49, 2.47, 1.46], "Zr98": [7.51, 5.91, 5.24], "Zr99": [4.69, 1.32, 5.65], "Zr100": [6.97, 10.15, 1.22], "Zr101": [7.13, 9.82, 5.18], "Zr102": [10.48, 7.59, 5.98], "Zr103": [9.57, 2.16, 8.51], "Zr104": [4.47, 0.68, 8.89], "Zr105": [0.96, 4.65, 7.22], "Zr106": [4.93, 2.12, 1.46], "Zr107": [10.36, 4.63, 3.93], "Zr108": [2.13, 4.92, 1.82], "Zr109": [9.77, 5.38, 10.95], "Sn110": [1.7, 11.08, 6.83]}}, "gap_in_hse06_ev": 5.45, "gap_in_r2scan_ev": 4.21, "levels": [{"charges": "+1/0", "above_valence_edge_in_hse06_ev": 3.41, "below_conduction_edge_in_hse06_ev": 2.04, "above_valence_edge_in_r2scan_ev": 2.57}, {"charges": "0/−1", "above_valence_edge_in_hse06_ev": 2.9, "below_conduction_edge_in_hse06_ev": 2.55, "above_valence_edge_in_r2scan_ev": 2.17}, {"charges": "+1/−1", "above_valence_edge_in_hse06_ev": 3.15, "below_conduction_edge_in_hse06_ev": 2.29, "above_valence_edge_in_r2scan_ev": 2.37}], "vertical_levels": [{"from_charge": "0", "to_charge": "+1", "above_valence_edge_in_hse06_ev": 1.52, "below_conduction_edge_in_hse06_ev": 3.93}, {"from_charge": "0", "to_charge": "−1", "above_valence_edge_in_hse06_ev": 4.3, "below_conduction_edge_in_hse06_ev": 1.14}, {"from_charge": "−1", "to_charge": "0", "above_valence_edge_in_hse06_ev": 1.56, "below_conduction_edge_in_hse06_ev": 3.89}], "u_by_charge_in_hse06_ev": {"0": -0.51}, "states_in_hse06": [{"charge": "+1", "unpaired_electrons": 0, "lowest_of_the_charges_tried_at_fermi_levels": "below 3.15 eV", "formation_energy_in_r2scan_ev": 2.5, "correction_included_in_hse06_ev": 0.29, "bonds_of_the_added_Sn": "O at 1.92, O at 1.98, O at 2.01, O at 2.03, O at 2.28, O at 2.48 Å", "unpaired_electrons_tried_in_either_method": [0], "starts": {"HSE06": 1, "r²SCAN": 8}, "largest_force_ev_per_angstrom": 0.034, "relaxed_positions_of_atoms_that_moved_over_0.15_angstrom": {"Al6": [3.39, 8.18, 7.9], "Al11": [1.71, 1.98, 9.46], "O24": [10.82, 9.15, 7.52], "O32": [1.94, 3.69, 8.74], "O35": [2.55, 9.28, 6.75], "O53": [0.61, 1.73, 8.0], "O54": [0.73, 6.77, 7.63], "O56": [2.37, 0.26, 9.41], "Sn110": [1.44, 10.8, 7.12]}}, {"charge": "0", "unpaired_electrons": 1, "carriers": "on or beside the defect", "formation_energy_in_r2scan_ev": 5.07, "bonds_of_the_added_Sn": "O at 1.98, O at 2.01, O at 2.04, O at 2.18 Å", "atoms_with_most_spin": [{"atom": "Sn110", "spin": 0.45}, {"atom": "O35", "spin": 0.11, "from_the_added_atom_angstrom": 2.0, "bonds": "Al at 1.81, Al at 1.85, Sn at 1.98 Å"}, {"atom": "O53", "spin": 0.11, "from_the_added_atom_angstrom": 2.2, "bonds": "Al at 1.91, Sn at 2.18, Zr at 2.20, Zr at 2.23 Å"}], "unpaired_electrons_tried_in_either_method": [1], "starts": {"HSE06": 1, "r²SCAN": 14}, "largest_force_ev_per_angstrom": 0.02, "relaxed_positions_of_atoms_that_moved_over_0.15_angstrom": {"Al1": [3.69, 4.06, 9.49], "Al4": [2.19, 6.32, 5.45], "Al6": [2.87, 7.92, 7.78], "Al11": [1.76, 2.09, 9.49], "Al15": [10.32, 1.61, 5.21], "Al18": [3.75, 8.99, 5.24], "O24": [10.28, 8.68, 7.81], "O25": [4.65, 5.83, 2.51], "O29": [6.26, 7.21, 7.59], "O32": [2.07, 3.8, 8.86], "O35": [2.68, 9.35, 6.71], "O43": [4.75, 9.4, 8.55], "O44": [0.92, 0.79, 5.1], "O46": [3.83, 6.61, 8.64], "O49": [1.34, 7.83, 4.79], "O50": [10.93, 3.22, 5.41], "O53": [0.7, 2.11, 7.9], "O54": [1.21, 7.17, 7.53], "O55": [3.51, 5.07, 0.25], "O56": [2.38, 0.37, 9.5], "O73": [3.62, 7.31, 6.13], "O88": [0.47, 5.67, 5.71], "Zr91": [3.98, 7.08, 0.11], "Zr105": [1.03, 4.18, 7.14], "Sn110": [1.48, 10.9, 7.02]}}, {"charge": "−1", "unpaired_electrons": 0, "carriers": "on or beside the defect", "lowest_of_the_charges_tried_at_fermi_levels": "above 3.15 eV", "formation_energy_in_r2scan_ev": 7.24, "correction_included_in_hse06_ev": -0.08, "bonds_of_the_added_Sn": "O at 2.01, O at 2.12, O at 2.14, O at 2.41 Å", "unpaired_electrons_tried_in_either_method": [0, 2], "starts": {"HSE06": 1, "r²SCAN": 20}, "largest_force_ev_per_angstrom": 0.01, "relaxed_positions_of_atoms_that_moved_over_0.15_angstrom": {"Al1": [3.7, 4.05, 9.5], "Al4": [2.18, 6.3, 5.46], "Al6": [2.89, 7.93, 7.78], "Al11": [1.73, 2.08, 9.43], "Al15": [10.34, 1.59, 5.21], "Al17": [2.32, 9.58, 0.25], "Al18": [3.79, 8.97, 5.24], "O24": [10.06, 8.49, 7.91], "O25": [4.66, 5.84, 2.5], "O29": [6.26, 7.21, 7.59], "O32": [2.09, 3.78, 8.86], "O35": [2.83, 9.36, 6.71], "O43": [4.79, 9.4, 8.6], "O44": [0.92, 0.78, 5.03], "O46": [3.83, 6.63, 8.63], "O49": [1.34, 7.82, 4.8], "O50": [10.93, 3.22, 5.39], "O53": [0.63, 2.2, 7.91], "O54": [1.21, 7.26, 7.52], "O55": [3.5, 5.09, 0.24], "O56": [2.39, 0.39, 9.59], "O73": [3.63, 7.27, 6.11], "O84": [5.3, 9.82, 5.71], "O87": [2.86, 4.87, 6.38], "O88": [0.46, 5.67, 5.74], "Zr91": [3.98, 7.09, 0.11], "Zr105": [1.01, 4.15, 7.15], "Sn110": [1.36, 10.7, 7.03]}}]}